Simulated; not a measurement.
{"formula": "PrIr2Ge2", "space_group": "P4/nmm", "property": "plasma frequency and Fermi velocity", "method": {"name": "r²SCAN", "program": "Our DFT code and BoltzTraP2 26.3.1", "known_error": "In our tests on 28 metals, its plasma frequencies missed the measured ones by 13% in the median and were mostly too high, most of all in the magnets Fe and FeSn, at 1.7 and 2.6 times the measured."}, "notes": ["BoltzTraP2 interpolated the bands from 288 irreducible k-points. The sums over the Fermi surface are at 300 K, without spin–orbit coupling. The plasma frequency is Drude's, unscreened. All electrons are taken to have one mean free path λ, which isn't calculated. Correlations that make electrons heavier are left out.", "The remaining notes are on the crystal's structure and ground state.", "Pr is calculated as trivalent, with its 4f electrons held in the core, so their moment and levels are left out. Its PAW file is pslibrary's, regenerated with an added f projector that was set by agreement with VASP.", "The ground state's values with spin–orbit coupling are our DFT code's without it, plus the changes that VASP finds in r²SCAN, since our DFT code can't add it with our PAW files that hold 4f electrons in the core."], "structure": {"origin_choice": 2, "cell": {"a": 4.277, "c": 10.078}, "sites": [["Pr", "2c", 0.25, 0.25, 0.2552], ["Ir", "2a", 0.75, 0.25, 0], ["Ir", "2c", 0.25, 0.25, 0.6258], ["Ge", "2b", 0.75, 0.25, 0.5], ["Ge", "2c", 0.25, 0.25, 0.8693]], "relaxed_in": "r²SCAN", "starting_structure": "a calculated one from the Materials Project"}, "values": {"plasma_frequency_eV": 3.95, "rms_fermi_velocity_1e5_m_per_s": 4.66, "resistivity_times_mean_free_path_1e-16_ohm_m2": 16.0, "lowest_plasma_frequency_eV": 2.11, "highest_plasma_frequency_eV": 4.6, "resistivity_times_mean_free_path_along_best_axis_1e-16_ohm_m2": 12.2, "resistivity_times_mean_free_path_along_worst_axis_1e-16_ohm_m2": 42.2}, "ground_state": {"method": "r²SCAN", "program": "our DFT code", "energy_above_hull_meV_per_atom": 0, "magnetic_order_without_4f_moments": "none"}, "notes_on_the_results": {"notes": ["The plasma frequency is 4.60 eV in the ab plane and 2.11 along c, with a root mean square of 3.95. On their own k-mesh, these sums have 0.51 states per eV and atom at the Fermi level.", "The resistivity times λ is 12.2 × 10⁻¹⁶ Ω m² in the ab plane and 42.2 along c, with a harmonic mean of 16.0."]}, "run_times": {"this_property": ["Our DFT code, r²SCAN single point with band energies (10 atoms, 256 k-points, bands at 50 k-points): 18 s on 4 vCPUs (AMD EPYC).", "Our DFT code, r²SCAN single point with band energies, 4 runs (10 atoms, 256 k-points): from 8 s (bands at 288 k-points) to 18 s (bands at 320 k-points) on 16 vCPUs (AMD EPYC), summing to 51 s.", "BoltzTraP2, band interpolation and Boltzmann transport, 3 runs (10 atoms, 7 bands): from 4 s (50 irreducible k-points) to 4 s (288 irreducible k-points) on 4 vCPUs (AMD EPYC), summing to 12 s.", "Together these used 16 vCPU-minutes."]}}